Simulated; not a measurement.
{"formula": "Cs(Cl2)(NO3)2", "space_group": "P-1", "property": "plasma frequency and Fermi velocity", "method": {"name": "r²SCAN", "program": "The DFT code and BoltzTraP2 26.3.1", "known_error": "In our tests on 28 metals, its plasma frequencies missed the measured ones by 13% in the median and were mostly too high, most of all in the magnets Fe and FeSn, at 1.7 and 2.6 times the measured."}, "notes": ["BoltzTraP2 interpolated the bands from 1444 irreducible k-points. The sums over the Fermi surface are at 300 K, without spin–orbit coupling. The plasma frequency is Drude's, unscreened. All electrons are taken to have one mean free path λ, which isn't calculated. Correlations that make electrons heavier are left out.", "These are the figures of the magnetic order that is given, and can change much with that order.", "The remaining notes are on the crystal's structure and ground state.", "Without a U, r²SCAN can turn an insulating oxide or halide with moments into a metal.", "r²SCAN can give a metal moments that are too large, or that the real one lacks, and can choose the wrong order."], "caution": "Some of these results are doubtful; see the notes after them.", "structure": {"cell": {"a": 5.576, "b": 6.302, "c": 6.762, "alpha": 99.87, "beta": 109.99, "gamma": 100.53}, "sites": [["Cs", "1a", 0, 0, 0], ["N", "2i", 0.3202, 0.7775, 0.5375], ["Cl", "2i", 0.472, 0.5756, 0.1319], ["O", "2i", 0.1156, 0.7111, 0.3705], ["O", "2i", 0.3144, 0.8491, 0.7177], ["O", "2i", 0.4609, 0.2265, 0.4747]], "relaxed_in": "r²SCAN", "starting_structure": "a calculated one from the Alexandria database"}, "values": {"plasma_frequency_eV": 0.33, "rms_fermi_velocity_1e5_m_per_s": 0.44, "resistivity_times_mean_free_path_1e-16_ohm_m2": 226, "lowest_plasma_frequency_eV": 0.06, "highest_plasma_frequency_eV": 0.47, "resistivity_times_mean_free_path_along_best_axis_1e-16_ohm_m2": 112, "resistivity_times_mean_free_path_along_worst_axis_1e-16_ohm_m2": null, "spin_polarisation_of_current_percent": -100}, "ground_state": {"method": "r²SCAN", "program": "dft", "energy_above_hull_meV_per_atom": 51, "magnetic_order": "ferromagnetic", "kind_of_order_is_decided_in_this_method": false}, "notes_on_the_results": {"notes": ["The plasma frequency is 0.47 eV at 11° from [1−1−1], 0.31 at 26° from [101] and 0.06 at 21° from b, with a root mean square of 0.33.", "The resistivity times λ is 112 × 10⁻¹⁶ Ω m² at 11° from [1−1−1], 243 at 25° from the normal to the bc plane and 3700 at 21° from [01−1], with a harmonic mean of 226. A product of over 999 isn't given as a value, since it is only rough, and the k-mesh's noise can make it far too low.", "The mean plasma frequency is 0.00 eV for the majority spin and 0.33 eV for the minority spin, which add in squares. In these sums the two spins have 0.00 and 0.41 states per eV and atom. With one relaxation time, the current's spin polarisation is 100%, in favour of the minority spin.", "A plasma frequency under 0.2 eV may be mostly the k-mesh's noise.", "The remaining notes are on the crystal's structure and ground state.", "The ground state's Fermi level lies about 0.2 eV below a gap of about 2.8 eV, with 1 hole between them for every 11 atoms."]}, "run_times": {"this_property": ["r²SCAN single point with band energies, 6 runs (11 atoms, 490 k-points, spin-polarised): from 43 s to 86 s (both of those: bands at 722 k-points) on 16 vCPUs (Intel Xeon), summing to 5.8 min.", "BoltzTraP2, band interpolation and Boltzmann transport, 3 runs (11 atoms, 3 bands): from 3 s (182 irreducible k-points) to 9 s (1,444 irreducible k-points) on 4 vCPUs (AMD EPYC), summing to 15 s.", "Together these used 94 vCPU-minutes."]}}